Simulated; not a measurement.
{"formula": "C7H7NO2S", "space_group": "P2_1/c", "property": "Bader charges", "method": {"name": "r²SCAN+rVV10, with Bader's analysis of the density", "program": "our DFT code", "known_error": "In our tests on over 100 crystals, our DFT code's and VASP's mean charges of an element differed by 0.01 e in the median, and by about 0.3 e at most, in perchlorates, where our DFT code's match a calculation with all the electrons."}, "notes": ["Sites are numbered by element in the order of the structure's list, and are given only where an element's atoms differ by 0.05 e or more.", "A Bader charge is not an oxidation state: in a salt it's usually smaller, and in an alloy it also counts how the atoms share the space.", "Our own script averages the atoms' charges, and gives any maximum of the density on a bond between two like atoms of a non-metal or metalloid to those atoms.", "The remaining notes are on the crystal's structure and ground state.", "In a crystal of molecules, the gap in r²SCAN+rVV10 was typically 35 to 45% narrower than by G₀W₀ in our tests."], "structure": {"cell": {"a": 6.62, "b": 16.354, "c": 7.78, "beta": 122.11}, "sites": [["C", "4e", 0.0942, 0.1116, 0.2504], ["C", "4e", 0.1651, 0.672, 0.9592], ["C", "4e", 0.2483, 0.0763, 0.184], ["C", "4e", 0.2876, 0.5697, 0.7963], ["C", "4e", 0.3315, -0.0014, 0.2083], ["C", "4e", 0.3246, 0.7036, 0.9147], ["C", "4e", 0.3924, 0.6461, 0.8209], ["H", "4e", 0.0958, 0.6023, 0.3613], ["H", "4e", 0.1357, 0.0827, 0.392], ["H", "4e", 0.0802, 0.7035, 0.0264], ["H", "4e", 0.1255, 0.1771, 0.2769], ["H", "4e", 0.3892, 0.7658, 0.9481], ["H", "4e", 0.4461, 0.5143, 0.6509], ["H", "4e", 0.4851, 0.1581, 0.7284], ["O", "4e", 0.2244, 0.1995, 0.0338], ["O", "4e", 0.461, 0.1084, 0.0325], ["N", "4e", 0.3165, 0.1309, 0.0782], ["S", "4e", 0.1003, 0.5721, 0.8898]], "relaxed_in": "r²SCAN+rVV10", "starting_structure": "a measured one from the Crystallography Open Database"}, "values": {"mean_charges_e": {"C": -0.03, "H": 0.1, "O": -0.53, "N": 0.3, "S": 0.28}, "charges_of_unlike_sites_e": {"C1": -0.01, "C2": -0.29, "C3": 0.28, "C4": -0.2, "C5": 0.02, "C6": 0.01, "C7": -0.01, "H1": 0.06, "H2": 0.03, "H3": 0.14, "H4": 0.09, "H5": 0.13, "H6": 0.14, "H7": 0.11}, "mean_basin_volumes_Å3": {"C": 10.5, "H": 5.9, "O": 16.2, "N": 7.0, "S": 24.0}}, "ground_state": {"method": "r²SCAN+rVV10", "program": "our DFT code", "energy_above_hull_meV_per_atom": 399, "magnetic_order": "none"}, "notes_on_the_results": {"notes": ["The remaining notes are on the crystal's structure and ground state.", "Its volume ends 9% smaller than in the measured structure from which it began. The calculation leaves out thermal and zero-point expansion."]}, "run_times": {"this_property": ["Our DFT code, r²SCAN+rVV10 single point with Bader charges (72 atoms, 60 k-points): 46 s on 16 vCPUs (Intel Xeon)."]}}